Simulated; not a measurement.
{"formula": "CePuAl4", "space_group": "F-43m", "property": "orbital make-up of the electronic states", "method": {"name": "r²SCAN, with Löwdin's projections of the states", "program": "our DFT code", "known_error": "In our tests on 61 crystals, our DFT code and VASP agreed within 0.05 eV on a centre and 1 point on a share nine times in ten, but another choice of orbitals often changes a share by 10 to 60% of itself, and typically moves a centre by 0.1 eV, or by 0.3 for an early metal's d and 0.7 for a metal's p."}, "notes": ["Our DFT code projects the states on free atoms' orbitals, made orthogonal by Löwdin's method, and our own script averages over energy, so counts and shares are approximate.", "A shell's centre is the mean energy of the middle 80% of its filled states, over all its element's atoms, and its marks are the means around their 10% and 90% points. Its count includes its share of the bonds, so a formally empty shell has one too.", "Energies are from the Fermi level, and states are counted down to −12 eV, or −17 for Ce 5d, Pu 6d and Al 3p. A shell may have gaps between its marks, so its centre is a mean and needn't be a level. Weight in a distant band can pull a mark far out, and the centre too.", "In reality the 5f states of Pu are much changed by spin–orbit coupling and by correlation, which are left out, so their figures are only a rough guide.", "Densities of states are of both spins, and are converged to about 5%, except beside narrow peaks and in dips. Those at the Fermi level are averaged over about 0.1 eV, so beside a steep edge they take in its tail.", "The rest of the states lies in shells that aren't named, such as most elements' outer s, or in no orbital, as between the atoms. Most metals' empty p shells aren't projected on, so their neighbours' counts and shares take in part of that weight.", "The d shells of Ce and Pu are wide enough to take in part of the neighbours' states, so their weight in the filled states and at the Fermi level can be too high.", "These states are calculated without spin–orbit coupling, which would split Ce 4f.", "The remaining notes are on the crystal's structure and ground state.", "r²SCAN leaves the 4f electron of trivalent Ce at the Fermi level, which can make an insulator a metal. A partly filled 4f shell has several states in r²SCAN, and a calculation can end in one that is up to 0.1 eV per atom above the lowest.", "A partly filled 5f shell has several states in r²SCAN, and a calculation can end in one that is up to 0.1 eV per atom above the lowest, with another gap and another ranking of the magnetic orders. In our tests, r²SCAN's volumes for metals with moments on plutonium ran from 6% too small to 10% too large.", "The ground state's moments on plutonium are the spins alone, without the orbital moments that spin–orbit coupling brings. The real moments on plutonium, and their order, may be quite different, and in many such metals they vanish.", "DFT can miss strong correlation in the 5f bands of plutonium, so the real states at the Fermi level may be quite different.", "r²SCAN can give a metal moments that are too large, or that the real one lacks, and can choose the wrong order."], "caution": "The crystal's structure or ground state is in some doubt; see the notes after the results.", "values": {"filled_shells": {"Ce 5d": {"electrons_per_atom": 2.5, "centre_eV": -2.14, "lower_mark_eV": -5.3, "upper_mark_eV": -0.4}, "Ce 4f": {"electrons_per_atom": 1.1, "centre_eV": -0.49, "lower_mark_eV": -1.7, "upper_mark_eV": -0.1}, "Pu 6d": {"electrons_per_atom": 2.5, "centre_eV": -2.42, "lower_mark_eV": -6.4, "upper_mark_eV": -0.4}, "Pu 5f": {"electrons_per_atom": 5.5, "centre_eV": -0.88, "lower_mark_eV": -1.6, "upper_mark_eV": -0.2}, "Al 3p": {"electrons_per_atom": 2.0, "centre_eV": -2.97, "lower_mark_eV": -7.0, "upper_mark_eV": -0.7}}, "states_at_the_fermi_level_per_eV_per_atom": 0.7, "mean_states_per_eV_per_atom_in_ranges_from_the_fermi_level": {"−1.5 to 0 eV": 1.12, "−0.3 to 0 eV": 1.26, "0 to 0.3 eV": 1.01, "0 to 1.5 eV": 1.92}, "shares_at_the_fermi_level_percent": {"Al 3p": 22, "Ce 4f": 19, "Ce 5d": 18, "Pu 5f": 17, "Pu 6d": 17, "the rest": 7}, "states_at_the_fermi_level_per_eV_per_atom_of_its_element": {"Ce 5d": 0.74, "Ce 4f": 0.81, "Pu 6d": 0.72, "Pu 5f": 0.73, "Al 3p": 0.23}}, "structure": {"cell": {"a": 7.882}, "sites": [["Ce", "4a", 0, 0, 0], ["Pu", "4c", 0.25, 0.25, 0.25], ["Al", "16e", 0.6249, 0.6249, 0.6249]], "relaxed_in": "r²SCAN", "starting_structure": "a calculated one from the Alexandria database"}, "ground_state": {"method": "r²SCAN", "program": "our DFT code", "energy_above_hull_meV_per_atom": 0, "magnetic_order": "ferromagnetic", "kind_of_order_is_decided_in_this_method": false}, "notes_on_the_results": {"notes": ["Within 1.5 eV of the Fermi level the density of states, per eV and atom and averaged over about 0.1 eV, is highest (2.38) at +1.05 eV. Within 1.5 eV of the Fermi level it is lowest (0.69) at +0.05 eV.", "The remaining notes are on the crystal's structure and ground state.", "The magnetic order is undecided, since an order that lay near or below parallel spins in rougher runs has no final run on this structure.", "A distortion to a lower symmetry strains the crystal by up to 0.9% and shifts atoms by up to 0.06 Å, which is averaged out in the structure that is given.", "Spin–orbit coupling takes the ground state's density of states at the Fermi level from 0.70 to 0.91 per eV per atom. So large a change may come from a sharp peak, and is then unreliable."]}, "run_times": {"this_property": ["Our DFT code, r²SCAN single point with density of states (12 atoms, 8×8×8 k-mesh, 14×14×14 k-mesh for the density of states, spin-polarised): 3.2 min on 16 vCPUs (Intel Xeon)."]}}